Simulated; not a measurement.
{"formula": "Cs2Mg3Te4", "space_group": "Ibam", "property": "electric field gradients and quadrupole couplings", "method": {"name": "r²SCAN+rVV10", "program": "dft", "known_error": "In our tests on 74 crystals, 83 quadrupole couplings of various elements lay typically 10% from the measured ones, and within 25% four times in five, though small ones can be far off."}, "notes": ["The gradients are for atoms at rest. Vzz is the tensor's principal value of largest size. A coupling is the size of eQVzz/h, for the isotope's tabulated quadrupole moment Q (Stone, IAEA, INDC(NDS)-0833, 2021). A site's number counts its element's sites in the structure's order.", "Spin–orbit coupling is left out, which can move the gradients at and beside Te. In our tests it moved some heavy elements' by next to nothing, and Bi's in Bi₂Se₃ by over half.", "The remaining notes are on the crystal's structure and ground state.", "The gap in r²SCAN+rVV10 is typically 20 to 30% too narrow, by our tests.", "With spin–orbit coupling a gap in r²SCAN+rVV10 is usually too narrow, so it needn't be nearer the real one than the gap without."], "values": {"sites": {"Cs": {"Vzz_1e21_V_per_m2": 1.82, "asymmetry": 0.08, "isotope": "133Cs", "quadrupole_coupling_size_MHz": 0.151, "highest_NQR_line_MHz": 0.032}, "Mg1": {"Vzz_1e21_V_per_m2": -0.31, "asymmetry": 0.39, "Vzz_axis": "along b", "isotope": "25Mg", "quadrupole_coupling_size_MHz": 1.48, "highest_NQR_line_MHz": 0.432}, "Mg2": {"Vzz_1e21_V_per_m2": -0.64, "asymmetry": 0.18, "Vzz_axis": "at 29° to its shortest bond (to Te)", "isotope": "25Mg", "quadrupole_coupling_size_MHz": 3.06, "highest_NQR_line_MHz": 0.913}, "Te": {"Vzz_1e21_V_per_m2": -8.23, "asymmetry": 0.38}}}, "structure": {"cell": {"a": 6.662, "b": 12.961, "c": 15.572}, "sites": [["Cs", "8j", 0.2315, 0.3792, 0], ["Mg", "4a", 0, 0, 0.25], ["Mg", "8g", 0, 0.2671, 0.25], ["Te", "16k", 0.2265, 0.1311, 0.1451]], "relaxed_in": "r²SCAN+rVV10", "starting_structure": "a calculated one from the Open Quantum Materials Database"}, "ground_state": {"method": "r²SCAN+rVV10", "program": "dft", "energy_above_hull_meV_per_atom": 0, "magnetic_order": "none"}, "run_times": {"this_property": ["r²SCAN+rVV10 single point with electric field gradients (18 atoms, 72 k-points): 22 s on 16 vCPUs (Intel Xeon)."]}}